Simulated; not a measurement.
{"formula": "MnO", "space_group": "Fm-3m", "property": "the elastic constants, and the bulk, shear and Young's moduli", "method": {"name": "small strains, starting from the crystal as relaxed in vdW-DF2", "program": "VASP 6.6.1", "run_in": "vdW-DF2", "as_run": ["VASP strained the relaxed crystal, in vdW-DF2."], "in_general": "The cell is strained slightly along each independent direction, its atoms are relaxed, and the elastic constants are read from the stresses, in the ground state's own method and magnetic order. The moduli are Hill's means for a dense polycrystal at 0 K. They say how a perfect crystal gives at first, and nothing of when it yields or breaks. Our DFT code, VASP or ABINIT gives the forces and stresses, and our own scripts fit the constants to them. Outside our DFT code they also relax the atoms, and they correct VASP's stress for its cutoff."}, "notes": ["VASP strained the relaxed crystal, in vdW-DF2."], "values": {"bulk_modulus_in_GPa": 136, "shear_modulus_in_GPa": 41, "Young's_modulus_in_GPa": 112}, "structure": {"cell": {"a": 4.521}, "sites": [["Mn", "4a", 0, 0, 0], ["O", "4b", 0.5, 0.5, 0.5]], "relaxed_in": "vdW-DF2", "starting_structure": "a measured one from the Crystallography Open Database"}, "notes_on_the_results": {"notes": ["Elastic constants in GPa (atoms relaxed under strains of about 1%, averaged over magnetic domains): C₁₁ = 165, C₁₂ = 121, C₄₄ = 63.3.", "A polycrystal, by Hill's mean: bulk modulus 136 GPa, shear modulus 41.3 GPa, Young's modulus 112 GPa, Poisson's ratio 0.36."]}, "run_times": {"this_calculation": ["The learned potential PET-OMat, finite-difference Hessian to precondition DFT's relaxation, 5 runs (4 atoms): 1 to 2 s each on 4 vCPUs (AMD EPYC), summing to 8 s.", "VASP, vdW-DF2 relaxation in a fixed cell for the elastic constants, 5 runs (4 atoms, 392 k-points, spin-polarised, 1 step): 36 to 66 s each on 16 vCPUs (AMD EPYC), summing to 4.5 min.", "Together these used 73 vCPU-minutes."]}}